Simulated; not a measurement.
{"formula": "HfSnTe3", "space_group": "Pnma", "property": "spin–orbit splittings at the band edges", "method": {"name": "r²SCAN with spin–orbit coupling", "program": "dft", "known_error": "In our tests on 11 semiconductors with no atom heavier than tellurium, r²SCAN's split-off energies were typically 5% under the measured ones (in Carrier and Wei, arXiv:cond-mat/0403409), while its gaps are usually too narrow, and its spin splittings have had only one test against measurement (Sakano et al., arXiv:1205.3005)."}, "notes": ["The bands, and so the gap, were made self-consistent with spin–orbit coupling, with no atom moved.", "The crystal has an inversion, which with time reversal keeps every level twofold, so no band's spins are split.", "Coordinates of k are in the reciprocal axes of the conventional cell.", "The remaining notes are on the crystal's structure and ground state.", "The ground state's band edges weren't searched for again with spin–orbit coupling, so its gap with that may be too wide. The ground state's two gaps alone don't show whether spin–orbit coupling has inverted the bands.", "With spin–orbit coupling a gap in r²SCAN+rVV10 is usually too narrow, unless the bands are inverted, so it needn't be nearer the real one than the gap without."], "caution": "Some of these results are doubtful; see the notes after them.", "values": {"r²SCAN_gap_without_the_coupling_eV": 0.5, "r²SCAN_gap_with_the_coupling_eV": 0.27, "valence_top_at": "Γ", "conduction_bottom_at": "zone-boundary point k = (0, 0, 0.5)", "valence_spin_splitting_meV": 0, "valence_spin_splitting_coefficient_α_eV_Å": 0, "conduction_spin_splitting_meV": 0, "conduction_spin_splitting_coefficient_α_eV_Å": 0}, "structure": {"cell": {"a": 10.365, "b": 4.081, "c": 15.514}, "sites": [["Hf", "4c", 0.1568, 0.25, 0.0483], ["Sn", "4c", 0.0562, 0.25, 0.6613], ["Te", "4c", 0.0173, 0.25, 0.8877], ["Te", "4c", 0.1706, 0.25, 0.4841], ["Te", "4c", 0.2624, 0.25, 0.2197]], "relaxed_in": "r²SCAN+rVV10", "starting_structure": "a guess, made by putting other elements into another crystal's structure, and relaxing or resizing it with learned potentials"}, "ground_state": {"method": "r²SCAN+rVV10", "program": "dft", "energy_above_hull_meV_per_atom": 21, "magnetic_order": "none"}, "notes_on_the_results": {"notes": ["In so narrow a gap the coupling may have inverted the bands, which this calculation doesn't check.", "Without the coupling, neither edge is a threefold level that lies clear of the other bands, so no split-off energy is given.", "The remaining notes are on the crystal's structure and ground state.", "In r²SCAN+rVV10, a gap as narrow as this crystal's is often half the real one, or less."]}, "run_times": {"this_property": ["r²SCAN single point, 2 runs (20 atoms): 17 s (16 k-points) and 44 s (60 k-points) on 4 vCPUs (Intel Xeon).", "r²SCAN single point with band energies, 2 runs (20 atoms, 32 k-points): 20 s (bands at 15 k-points) and 38 s (bands at 64 k-points) on 16 vCPUs (Intel Xeon).", "r²SCAN+SOC single point with band energies (20 atoms, 32 k-points, with a search for the band edges over many further k-points): 60 s on 16 vCPUs (Intel Xeon).", "Together these used 36 vCPU-minutes."]}}